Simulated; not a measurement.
{"material": "AlN with Ge on 18.8% of the cation sites and compensating vacancies on 6.25% of the cation sites, stress-free", "series": ["AlN with 9 X on cation sites and 3 cation vacancies, in a cell of 48 formula units, stress-free: the element X changes", "AlN with 3n Ge on cation sites and n cation vacancies, in a cell of 48 formula units, stress-free: the number n changes", "Wurtzites with 9 Ge on cation sites and 3 cation vacancies, in a cell of 48 formula units, stress-free: the host changes"], "method": "Plane-wave PAW DFT in our DFT code, with static nuclei, in a neutral periodic cell of 48 formula units, Al36Ge9N48. Structures were searched with the learned potential PET-MAD, which also proposed the steps, and relaxed on r²SCAN+rVV10's forces at the k-point (¼, ¼, ¼). Values in r²SCAN, PBEsol and LDA are each relaxed again in that functional, on its own lattice, and HSE06's are single points on the r²SCAN+rVV10 structures. Energies, gaps and charges are taken on four k-points that include Γ, after a search for lower electronic states, which also tries spin in the main method, and in the others if the gap is narrow. A gap is between the last filled and the first empty level there, a defect's included. The smooth cutoff is centred at 570 eV, or 510 eV in HSE06. The cell's size and c/a are free, and it keeps its hexagonal shape. The cations are in one fixed quasi-random arrangement. Coordinations are Hoppe's effective ones, with their weighted bond lengths. The dopants' and vacancies' sites aren't searched again in the reversed state, so it can differ in energy. Uniform reversal is a climbing elastic band on which the columns of atoms along c are held in step. The atoms are otherwise free. A barrier is its top over the starting state. That top wasn't tested for a second unstable direction, so a lower way may lie beside it. The polarisation is half the charge that a reversal moves along c, by Berry phases. Those phases, and the images' and the reversed state's energies, are at (¼, ¼, ¼). The steepest slope is the field along c at which the band's own path would run downhill throughout. Nothing is relaxed in a field, so it only estimates the intrinsic coercive field. Real films switch by nuclei and moving walls, at lower fields. The free path holds no atoms, and its barrier depends on the cell's size. It was searched with PET-MAD, on which its way between the saddles rests. The other methods have only the saddle that is highest in the main one.", "known_errors": ["The checks against measurements give mean differences, for r²SCAN+rVV10 unless another method is named. Our marks were set beforehand. A value's is in brackets, and changes between compositions or stresses have to be within 50% of their size, with 80% going the right way.", "The polarisation, against the remanent one of AlScN, AlBN, AlYN, AlGdN, GaScN and ZnMgO films: 7% off on 15 values (mark 10%); the changes are 37% off; 6 of 6 go the right way. This met our marks.", "The steepest slope of a uniform reversal's energy against its polarisation, in stress-free cells, against alloy films' coercive fields: 4.0 times as large on 9 values (mark 50%). This missed our marks. In clamped AlScN it's 6 times. Films switch by nuclei and moving walls.", "That slope's relative changes, against those of coercive fields: the changes are 39% off; 12 of 14 go the right way. This met our marks.", "Barriers have no measured values. Other dopants weren't checked, nor the effects of vacancies.", "VASP's r²SCAN+rVV10 differs by 1% on 6 barriers (of 228 meV per formula unit on average).", "In undoped crystals, on 24 barriers (of 409 meV per formula unit on average), the differences from the RPA are 3% for r²SCAN+rVV10, 4% for r²SCAN, 8% for PBEsol, 4% for LDA and 2% for HSE06.", "The free path is searched twice, the second time harder, and the lower sound one is kept. ", "Our DFT code warns that the Berry phases' mesh is coarse, but 2×2×4 k-points changed 7 polarisations by 0.2% at most.", "Another quasi-random arrangement of the dopants changed 12 uniform barriers by 4% on average, and 19 meV per formula unit at most."], "starting_state": {"r²SCAN+rVV10": {"a_A": 3.114, "c_A": 5.002, "c_over_a": 1.606, "mean_u": 0.3829, "least_and_most_buckling_of_a_column_A": [0.37, 0.66], "volume_per_cation_site_A3": 20.99, "by_element": {"Al": {"coordination": 3.9, "bond_A": 1.885, "bader_charge_e": 2.5}, "Ge": {"coordination": 3.9, "bond_A": 1.856, "bader_charge_e": 2.09}, "N": {"coordination": 3.7, "bond_A": 1.88, "bader_charge_e": -2.27}}}, "gap_eV": {"r²SCAN+rVV10": 2.97, "HSE06": 3.82}}, "uniform_reversal": {"by the layered hexagonal structure": {"motion": "Each buckled layer flattens, and buckles the other way.", "barrier_meV_per_formula_unit": {"r²SCAN+rVV10": 224.2, "r²SCAN": 234.8, "PBEsol": 190.4, "LDA": 188.3, "HSE06": 223.4}, "polarisation_uC_per_cm2": {"r²SCAN+rVV10": 135.9, "r²SCAN": 135.6, "PBEsol": 134.6, "LDA": 136.7}, "steepest_slope_as_a_field_there_and_back_MV_per_cm": {"r²SCAN+rVV10": [29.3, 28.6], "r²SCAN": [30.4, 30.0], "PBEsol": [25.3, 24.7], "LDA": [25.6, 24.8]}, "reversed_state's_energy_meV_per_formula_unit": {"r²SCAN+rVV10": 10.2, "r²SCAN": 10.3, "PBEsol": 9.9, "LDA": 9.9}, "r²SCAN+rVV10": {"anions'_mean_travel_against_the_cations_A": 1.189, "effective_charge_of_an_anion_over_that_travel_e": -2.99, "images": {"charge_switched_uC_per_cm2": [0.0, 7.1, 17.1, 33.5, 57.7, 92.0, 136.4, 180.1, 213.4, 237.6, 254.1, 264.8, 271.8], "energy_meV_per_formula_unit": [0.0, 15.6, 54.0, 111.5, 168.0, 208.9, 224.6, 210.0, 173.3, 120.5, 65.0, 25.1, 10.2], "largest_force_left_eV_per_A": 0.04}}, "top": {"r²SCAN+rVV10": {"a_A": 3.278, "c_A": 4.23, "c_over_a": 1.29, "mean_u": 0.5018, "least_and_most_buckling_of_a_column_A": [-0.04, 0.0], "volume_per_cation_site_A3": 19.68, "by_element": {"Al": {"coordination": 4.4, "bond_A": 1.93, "bader_charge_e": 2.53}, "Ge": {"coordination": 4.2, "bond_A": 1.896, "bader_charge_e": 2.15}, "N": {"coordination": 4.1, "bond_A": 1.924, "bader_charge_e": -2.3}}}, "gap_eV": {"r²SCAN+rVV10": 2.74, "HSE06": 3.56}}}}, "lowest_free_path_found": {"search": "PET-MAD relaxed 10 paths, towards 1 reversed state. The one that was kept, by its r²SCAN+rVV10 top, began as the route by the layered hexagonal structure, taken by single columns. It has 21 high summits in PET-MAD, of which r²SCAN+rVV10 refined 1.", "barrier_meV_per_formula_unit": {"r²SCAN+rVV10": 71.7, "r²SCAN": 68.4, "PBEsol": 68.8, "LDA": 71.4, "HSE06": 67.1}, "r²SCAN+rVV10": {"barrier_eV_per_cell": 3.44, "barrier_over_the_lowest_uniform_one": 0.32, "columns_at_the_top": {"under a fifth of the way": 12, "on their way": 3, "over four fifths of the way": 9}}, "top": {"r²SCAN+rVV10": {"a_A": 3.122, "c_A": 5.061, "c_over_a": 1.621, "mean_u": 0.4859, "least_and_most_buckling_of_a_column_A": [-0.68, 0.7], "volume_per_cation_site_A3": 21.36, "by_element": {"Al": {"coordination": 3.9, "bond_A": 1.881, "bader_charge_e": 2.5}, "Ge": {"coordination": 3.9, "bond_A": 1.854, "bader_charge_e": 2.11}, "N": {"coordination": 3.7, "bond_A": 1.876, "bader_charge_e": -2.27}}}, "gap_eV": {"r²SCAN+rVV10": 2.95, "HSE06": 3.8}}}, "changes": {"from": "AlN, stress-free", "the barrier to uniform reversal by the layered hexagonal structure, in meV per formula unit": {"r²SCAN+rVV10": -2.0, "r²SCAN": 0.0, "PBEsol": -4.1, "LDA": -5.8, "HSE06": -0.2, "methods_agree_on_the_sign": "too close to tell"}, "the barrier on the lowest free path found, in meV per formula unit": {"r²SCAN+rVV10": -23.3, "r²SCAN": -23.0, "PBEsol": -23.7, "LDA": -24.6, "HSE06": -24.9, "methods_agree_on_the_sign": "yes"}, "the polarisation that reverses by the layered hexagonal structure, in μC/cm²": {"r²SCAN+rVV10": 0.9, "r²SCAN": 0.9, "PBEsol": 0.8, "LDA": 0.7, "methods_agree_on_the_sign": "yes"}}, "r²SCAN+rVV10_structure_at_the_top_by_the_layered_hexagonal_structure": {"cell_A": [[9.834, 0.0, 0.0], [0.0, 11.355, 0.0], [0.0, 0.0, 8.46]], "fractional_positions": {"Al": "0.9998 0.0008 0.9683; 0.1646 0.2487 0.9685; 0.0002 0.1639 0.2190; 0.1606 0.4166 0.2120; 0.0046 0.9974 0.4702; 0.1648 0.2500 0.4700; 0.0003 0.1633 0.7192; 0.1634 0.4160 0.7261; 0.9926 0.4990 0.9616; 0.0017 0.6686 0.1959; 0.1633 0.9115 0.1992; 0.0017 0.5069 0.4772; 0.1657 0.7479 0.4683; 0.0040 0.6706 0.7418; 0.1710 0.9141 0.7390; 0.5029 0.2513 0.9733; 0.3307 0.1721 0.2197; 0.5060 0.4191 0.2342; 0.4982 0.2465 0.4649; 0.3324 0.1648 0.7190; 0.3387 0.4923 0.9716; 0.5098 0.7520 0.9842; 0.4953 0.7555 0.4547; 0.4987 0.9191 0.7148; 0.8335 0.2516 0.9630; 0.6688 0.1699 0.2259; 0.6616 0.9960 0.4477; 0.8369 0.2456 0.4751; 0.6678 0.1628 0.7124; 0.8296 0.4182 0.6973; 0.6698 0.5016 0.9680; 0.8283 0.7475 0.9626; 0.8357 0.9156 0.2250; 0.8384 0.7517 0.4760; 0.6634 0.6642 0.6963; 0.8303 0.9178 0.7138", "Ge": "0.3390 0.9998 0.9906; 0.3348 0.9953 0.4474; 0.5085 0.4198 0.7030; 0.3256 0.6693 0.1914; 0.3290 0.5032 0.4660; 0.3298 0.6745 0.7472; 0.6637 0.9984 0.9911; 0.8331 0.4184 0.2418; 0.6680 0.6612 0.2430", "N": "0.0002 0.9974 0.2170; 0.1642 0.2531 0.2204; 0.0030 0.1629 0.4696; 0.1680 0.4191 0.4713; 0.0007 0.9971 0.7227; 0.1671 0.2500 0.7192; 0.9985 0.1674 0.9700; 0.1667 0.4158 0.9680; 0.9980 0.5002 0.2198; 0.1685 0.7477 0.2368; 0.9996 0.6682 0.4702; 0.1710 0.9173 0.4697; 0.0001 0.5003 0.7201; 0.1703 0.7495 0.7052; 0.9866 0.6607 0.9690; 0.1722 0.9287 0.9700; 0.3173 0.0097 0.2180; 0.5006 0.2521 0.2230; 0.3317 0.1632 0.4685; 0.4818 0.4116 0.4688; 0.3325 0.0028 0.7213; 0.5005 0.2530 0.7165; 0.3365 0.1685 0.9711; 0.5018 0.4130 0.9702; 0.3297 0.5003 0.2175; 0.4962 0.7364 0.2201; 0.3343 0.6626 0.4710; 0.4951 0.9191 0.4850; 0.3355 0.5012 0.7213; 0.4958 0.7484 0.7201; 0.3519 0.6560 0.9694; 0.5009 0.9184 0.9549; 0.6809 0.0084 0.2189; 0.8347 0.2529 0.2216; 0.6656 0.1661 0.4690; 0.8512 0.4082 0.4696; 0.6669 0.0004 0.7211; 0.8330 0.2482 0.7172; 0.6661 0.1650 0.9700; 0.8329 0.4127 0.9708; 0.6710 0.4986 0.2049; 0.8315 0.7489 0.2210; 0.6654 0.6852 0.4674; 0.8354 0.9192 0.4692; 0.6661 0.5002 0.7330; 0.8315 0.7508 0.7187; 0.6671 0.6677 0.9728; 0.8297 0.9169 0.9704"}}, "run_times": ["one route's r²SCAN+rVV10 relaxations and elastic bands in our DFT code, with starts and steps from PET-MAD (93 atoms): 649 s on 8 vCPUs (AMD EPYC).", "a search for paths with PET-MAD, and its r²SCAN+rVV10 saddles in our DFT code (93 atoms): 2,164 s on 16 vCPUs (AMD EPYC).", "a search for paths with PET-MAD, and its r²SCAN+rVV10 saddles in our DFT code (93 atoms): 8,392 s on 8 vCPUs (AMD EPYC).", "r²SCAN+rVV10 single points in our DFT code, with a search for lower electronic states and Bader charges (93 atoms): 361 s on 8 vCPUs (AMD EPYC).", "the phases, bands and saddle relaxed again in r²SCAN, in our DFT code, with steps from PET-MAD (93 atoms): 343 s on 8 vCPUs (AMD EPYC).", "r²SCAN single points in our DFT code, with a search for lower electronic states (93 atoms): 251 s on 8 vCPUs (Intel Xeon).", "the phases, bands and saddle relaxed again in PBEsol, in our DFT code, with steps from PET-MAD (93 atoms): 328 s on 8 vCPUs (Intel Xeon).", "PBEsol single points in our DFT code, with a search for lower electronic states (93 atoms): 78 s on 8 vCPUs (AMD EPYC).", "the phases, bands and saddle relaxed again in LDA, in our DFT code, with steps from PET-MAD (93 atoms): 352 s on 8 vCPUs (AMD EPYC).", "LDA single points in our DFT code, with a search for lower electronic states (93 atoms): 209 s on 8 vCPUs (Intel Xeon).", "HSE06 single points in our DFT code, with a search for lower electronic states (93 atoms): 597 s on 16 vCPUs (AMD EPYC).", "r²SCAN+rVV10 single points in our DFT code, with a search for lower electronic states and Berry phases (93 atoms): 93 s on 16 vCPUs (AMD EPYC).", "r²SCAN single points in our DFT code, with a search for lower electronic states and Berry phases (93 atoms): 125 s on 8 vCPUs (AMD EPYC).", "PBEsol single points in our DFT code, with a search for lower electronic states and Berry phases (93 atoms): 86 s on 8 vCPUs (AMD EPYC).", "LDA single points in our DFT code, with a search for lower electronic states and Berry phases (93 atoms): 79 s on 8 vCPUs (AMD EPYC)."]}